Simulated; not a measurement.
{"material": "Cd on AlGaAs₂(110)", "family": "semiconductors under one contact", "design": {"semiconductor": "AlGaAs2", "face": "(110)", "contact": "Cd"}, "name": "Cd on AlGaAs₂(110)", "semiconductor": "AlGaAs2", "semiconductor_face": "(110)", "contact": "Cd", "contact_structure": "hcp", "contact_space_group": "P6_3/mmc", "spin": "none, so any magnetic order is left out", "terminating_element": null, "segregated_element": null, "method": "Periodic cells of alternating semiconductor and contact, each with two interfaces and its own orientation of the contact, which takes the strain. The learned potential PET-MAD chose each cell's endings and arrangement. Our DFT code then relaxed all but the semiconductor's middle in r²SCAN (PAW, 480 eV). A barrier joins r²SCAN's Fermi level to the bulk's HSE06 band edges through the electrostatic potential in that middle, with spin–orbit coupling in the valence edge. It and the interface energy are means of the cell's two interfaces. The interface energy is against the bulk semiconductor and the strained contact, whose strain energy is the learned potential's, at the chemical potentials given, which are in the middle of any range that is left free, and against the pure element for any added atoms. That with no reservoir has each cell at the potentials that favour it least, of those that the two crystals allow with the difference between the two mixed elements held as given. A relaxation has settled once its forces are under 0.12 eV/Å and the next step promises under 0.03 eV, or once they are under 0.35 eV/Å and two steps have gained under 0.03 eV.", "check_against_measurements": {"summary": "The calculated electron barriers were compared with 84 published values, for cleanly laid metals and a few silicides on 16 semiconductors, and their difference between two semiconductors under one contact was 0.42 eV off (root mean square), or 0.38 eV without two partly finished cases. Diamond, SiC, GaN and ZnO were then set aside, as their barriers had been 0.6 to 1.2 eV off in separate checks of changing the contact, and on the other eleven it was 0.30 eV off, against 0.58 eV for predicting none, with barriers that were 0.16 eV too low on average, and nearly 0.4 eV on ZnS, ZnTe and CdTe. The difference between two contacts on one III–V crystal was worse than predicting none, and so was that between two nitrides or other such compounds on Si or Ge. On Ge, counting a later comparison, six of the seven contacts that were calculated under 0.35 eV measure 0.49 to 0.60. The ordered alloys, InAs, GaSb, AlSb, AlP, BP, BAs, BeTe, CdSe, the polar faces of CdS, compound contacts on any of these but Si and Ge, hole barriers, interface energies and the effect of changing the face are unchecked.", "properties": {"electron barrier": {"bar": "missed, with an error in a change of 0.42 eV, against a bar of 0.40 and 1.50 for predicting no change, once two partly finished cases are counted", "least_change_taken_as_resolved": "0.45 eV"}}, "failed": {"a barrier's change between two contacts on one III–V crystal": "an error in a change of 0.22 eV, against a bar of 0.40 and 0.17 for predicting no change", "a barrier's change between two nitrides or other such compounds on Si or Ge": "an error in a change of 0.36 eV, against a bar of 0.40 and 0.26 for predicting no change"}}, "notes": ["arsenic's chemical potential is against its layers as r²SCAN relaxed them, which lie much further apart than in grey arsenic", "every interface is clean and at 0 K; the search lets the outer 3 to 4 Å of each crystal mix, which for a reactive metal can take up most or all of the contact, as that may be only 11 Å thick", "the search is short and can miss the lowest arrangement, and the barriers have no image lowering or band bending", "the k-mesh is shifted to leave out the zone's centre, so states at a band's very edge aren't sampled; a negative barrier means that the Fermi level lies in the band, and its size is rough", "VASP supplied the band edges' small steps from the k-mesh to the true extrema, and the spin–orbit shift", "the two mixed elements' chemical potentials differ as the energies of formation of AlAs and GaAs do, or as nearly as the contact allows", "AlGaAs₂ is an ordered crystal, which stands for the alloy with equal parts", "a parent compound's calculated gap is 0.2 to 0.4 eV too narrow, so this crystal's is probably narrower than the real alloy's"], "caution": "Some of these results are doubtful; see the notes after them.", "electron_barrier_eV": 1.22, "hole_barrier_eV": 0.52, "hse06_band_gap_eV": 1.74, "interface_energy_J_per_m2": 0.64, "interface_energy_with_no_reservoir_J_per_m2": 0.78, "values_are": "means over the cells", "cells_without_a_result": 0, "barrier_standard_error_eV": 0.09, "barrier_standard_error_is": "from these cells' scatter", "chemical_potentials_against_the_elements_eV": {"Al": -0.79, "Ga": -0.45, "As": -0.45, "Cd": 0.0}, "cells": [{"contact_face": "(10-10)", "contact_strains_percent": [1.5, -1.9], "area_angstrom2": 68.3, "formula": "Al21As45Cd44Ga19", "electron_barrier_eV": 1.46, "hole_barrier_eV": 0.28, "interface_energy_J_per_m2": 0.59, "k_mesh": [6, 2, 1], "largest_force_eV_per_angstrom": 0.069, "relaxation_settled": true, "thickest_mixed_layer_angstrom": 0.3, "contact_atoms": 44, "contact_atoms_over_3.6_angstrom_from_the_semiconductors": 27, "structure_from_the_learned_potential": {"lattice_angstrom": [[0.0, 5.667, 0.0], [-12.044, 0.0, 0.0], [3.684, -2.778, 43.301]], "species": ["Cd", "Cd", "Cd", "Cd", "Cd", "Cd", "Cd", "Cd", "Cd", "Cd", "Cd", "As", "Cd", "As", "As", "Cd", "Ga", "Al", "Al", "Al", "As", "As", "As", "As", "As", "As", "Ga", "Ga", "Ga", "Al", "Al", "Al", "As", "As", "As", "Ga", "As", "Ga", "As", "Ga", "As", "Al", "Al", "Al", "As", "As", "As", "Ga", "As", "Ga", "As", "Ga", "As", "Al", "Al", "Al", "As", "As", "As", "Ga", "As", "Ga", "As", "Ga", "As", "Al", "Al", "Al", "As", "As", "As", "Ga", "As", "Ga", "As", "Ga", "As", "As", "As", "As", "Al", "Al", "Al", "Ga", "Ga", "Ga", "As", "As", "As", "As", "As", "As", "Al", "Al", "Al", "Cd", "Cd", "Cd", "As", "As", "As", "Cd", "Cd", "Cd", "Cd", "Cd", "Cd", "Cd", "Cd", "Cd", "Cd", "Cd", "Cd", "Cd", "Cd", "Cd", "Cd", "Cd", "Cd", "Cd", "Cd", "Cd", "Cd", "Cd", "Cd", "Cd", "Cd", "Cd", "Cd"], "cartesian_positions_angstrom": [[-8.225, 2.391, -18.499], [-11.473, 2.404, -18.545], [-2.402, 2.845, -18.678], [-5.278, 2.008, -18.263], [-4.353, 4.341, -16.848], [-11.286, 5.521, -16.979], [-8.265, 5.604, -16.825], [-2.174, 0.568, -16.825], [-6.862, 3.366, -15.822], [-9.915, 3.06, -16.163], [-1.086, 3.518, -16.004], [-2.03, 1.831, -14.251], [-3.994, 5.688, -14.33], [-9.943, 1.535, -14.076], [-6.054, 1.592, -14.127], [-0.074, 5.808, -13.993], [-7.966, 0.154, -13.963], [-10.017, 2.856, -12.02], [-2.041, 2.862, -12.023], [-5.994, 2.866, -12.047], [-4.01, 4.284, -12.098], [-8.013, 4.278, -12.053], [-0.003, 4.187, -12.0], [-2.012, 1.396, -10.056], [-10.03, 1.422, -10.03], [-6.012, 1.445, -10.039], [-4.024, 5.654, -10.066], [0.005, 5.65, -10.037], [-8.015, 5.694, -10.033], [-2.01, 2.822, -8.049], [-10.038, 2.839, -8.031], [-6.015, 2.84, -8.029], [-4.011, 4.246, -8.034], [-8.026, 4.246, -8.033], [-0.004, 4.241, -8.017], [-8.029, 0.0, -6.022], [-10.037, 1.422, -6.022], [-4.015, 0.0, -6.022], [-6.022, 1.422, -6.022], [0.0, 0.0, -6.022], [-2.007, 1.422, -6.022], [-10.037, 2.833, -4.015], [-6.022, 2.833, -4.015], [-2.007, 2.833, -4.015], [-8.029, 4.245, -4.015], [-4.015, 4.245, -4.015], [0.0, 4.245, -4.015], [-8.029, 0.0, -2.007], [-10.037, 1.422, -2.007], [-4.015, 0.0, -2.007], [-6.022, 1.422, -2.007], [0.0, 0.0, -2.007], [-2.007, 1.422, -2.007], [-10.037, 2.833, 0.0], [-6.022, 2.833, 0.0], [-2.007, 2.833, 0.0], [-8.029, 4.245, 0.0], [-4.015, 4.245, 0.0], [0.0, 4.245, 0.0], [-8.029, 0.0, 2.007], [-10.037, 1.422, 2.007], [-4.015, 0.0, 2.007], [-6.022, 1.422, 2.007], [0.0, 0.0, 2.007], [-2.007, 1.422, 2.007], [-10.037, 2.833, 4.015], [-6.022, 2.833, 4.015], [-2.007, 2.833, 4.015], [-8.029, 4.245, 4.015], [-4.015, 4.245, 4.015], [0.0, 4.245, 4.015], [-8.029, 0.0, 6.022], [-10.037, 1.422, 6.022], [-4.015, 0.0, 6.022], [-6.022, 1.422, 6.022], [0.0, 0.0, 6.022], [-2.007, 1.422, 6.022], [-0.004, 4.239, 8.013], [-8.032, 4.244, 8.026], [-4.018, 4.245, 8.028], [-6.025, 2.834, 8.04], [-2.01, 2.83, 8.042], [-10.041, 2.831, 8.042], [-8.034, 5.677, 10.032], [-4.017, 5.678, 10.036], [-0.004, 5.643, 10.034], [-2.008, 1.414, 10.051], [-10.043, 1.413, 10.048], [-6.026, 1.426, 10.052], [-0.007, 4.176, 11.998], [-8.03, 4.276, 12.034], [-4.026, 4.28, 12.04], [-6.026, 2.91, 12.01], [-2.052, 2.85, 12.046], [-10.007, 2.851, 12.041], [-0.008, 0.172, 13.943], [-7.914, 5.659, 14.236], [-4.135, 5.657, 14.249], [-2.1, 1.69, 14.209], [-9.954, 1.689, 14.205], [-6.023, 1.92, 14.274], [-7.745, 3.03, 15.972], [-4.352, 3.033, 16.027], [-1.446, 3.326, 16.128], [-10.657, 3.279, 16.151], [-6.045, 5.483, 16.896], [-8.992, 5.592, 17.028], [-3.098, 5.621, 17.051], [-0.014, 5.755, 16.982], [-0.041, 2.483, 18.693], [-3.072, 2.52, 18.679], [-6.031, 2.594, 18.558], [-9.004, 2.509, 18.632], [-1.567, 5.228, 19.542], [-4.566, 5.456, 19.668], [-7.501, 5.371, 19.618], [-10.546, 5.287, 19.528], [-1.565, 2.45, 21.273], [-4.512, 2.653, 21.284], [-7.473, 2.48, 21.193], [-10.529, 2.461, 21.182], [-3.028, 5.464, 22.256], [-6.076, 5.286, 22.258], [-9.113, 5.272, 22.126], [-0.094, 5.358, 22.071], [-2.94, 2.412, 24.008], [-5.984, 2.38, 23.833], [-9.02, 2.504, 23.736], [0.04, 2.738, 23.751]]}, "structure_relaxed_in_r2scan": {"lattice_angstrom": [[0.0, 5.667, 0.0], [-12.044, 0.0, 0.0], [3.727, -2.791, 43.716]], "species": ["Cd", "Cd", "Cd", "Cd", "Cd", "Cd", "Cd", "Cd", "Cd", "Cd", "Cd", "As", "Cd", "As", "As", "Cd", "Ga", "Al", "Al", "Al", "As", "As", "As", "As", "As", "As", "Ga", "Ga", "Ga", "Al", "Al", "Al", "As", "As", "As", "Ga", "As", "Ga", "As", "Ga", "As", "Al", "Al", "Al", "As", "As", "As", "Ga", "As", "Ga", "As", "Ga", "As", "Al", "Al", "Al", "As", "As", "As", "Ga", "As", "Ga", "As", "Ga", "As", "Al", "Al", "Al", "As", "As", "As", "Ga", "As", "Ga", "As", "Ga", "As", "As", "As", "As", "Al", "Al", "Al", "Ga", "Ga", "Ga", "As", "As", "As", "As", "As", "As", "Al", "Al", "Al", "Cd", "Cd", "Cd", "As", "As", "As", "Cd", "Cd", "Cd", "Cd", "Cd", "Cd", "Cd", "Cd", "Cd", "Cd", "Cd", "Cd", "Cd", "Cd", "Cd", "Cd", "Cd", "Cd", "Cd", "Cd", "Cd", "Cd", "Cd", "Cd", "Cd", "Cd", "Cd", "Cd"], "cartesian_positions_angstrom": [[-8.28, 2.386, -18.6], [-11.412, 2.459, -18.594], [-2.374, 2.654, -18.734], [-5.345, 2.085, -18.486], [-4.264, 4.212, -16.844], [-11.314, 5.482, -17.028], [-8.267, 5.623, -16.788], [-2.2, 0.498, -16.733], [-6.821, 3.324, -15.923], [-9.833, 3.119, -16.111], [-1.066, 3.451, -16.001], [-2.044, 1.816, -14.212], [-4.007, 5.648, -14.307], [-9.995, 1.53, -14.063], [-6.058, 1.591, -14.129], [-0.107, 5.753, -14.01], [-7.989, 0.254, -13.783], [-10.033, 2.857, -12.007], [-2.037, 2.864, -12.0], [-5.987, 2.865, -12.04], [-4.007, 4.28, -12.059], [-8.016, 4.265, -12.012], [-0.008, 4.192, -11.969], [-2.014, 1.398, -10.04], [-10.03, 1.421, -10.021], [-6.019, 1.44, -10.038], [-4.027, 5.666, -10.045], [0.004, 5.664, -10.02], [-8.019, 5.697, -10.0], [-2.011, 2.829, -8.037], [-10.04, 2.84, -8.021], [-6.014, 2.839, -8.024], [-4.014, 4.25, -8.032], [-8.026, 4.243, -8.023], [-0.003, 4.245, -8.017], [-8.029, 0.0, -6.022], [-10.037, 1.422, -6.022], [-4.015, 0.0, -6.022], [-6.022, 1.422, -6.022], [0.0, 0.0, -6.022], [-2.007, 1.422, -6.022], [-10.037, 2.833, -4.015], [-6.022, 2.833, -4.015], [-2.007, 2.833, -4.015], [-8.029, 4.245, -4.015], [-4.015, 4.245, -4.015], [0.0, 4.245, -4.015], [-8.029, 0.0, -2.007], [-10.037, 1.422, -2.007], [-4.015, 0.0, -2.007], [-6.022, 1.422, -2.007], [0.0, 0.0, -2.007], [-2.007, 1.422, -2.007], [-10.037, 2.833, 0.0], [-6.022, 2.833, 0.0], [-2.007, 2.833, 0.0], [-8.029, 4.245, 0.0], [-4.015, 4.245, 0.0], [0.0, 4.245, 0.0], [-8.029, 0.0, 2.007], [-10.037, 1.422, 2.007], [-4.015, 0.0, 2.007], [-6.022, 1.422, 2.007], [0.0, 0.0, 2.007], [-2.007, 1.422, 2.007], [-10.037, 2.833, 4.015], [-6.022, 2.833, 4.015], [-2.007, 2.833, 4.015], [-8.029, 4.245, 4.015], [-4.015, 4.245, 4.015], [0.0, 4.245, 4.015], [-8.029, 0.0, 6.022], [-10.037, 1.422, 6.022], [-4.015, 0.0, 6.022], [-6.022, 1.422, 6.022], [0.0, 0.0, 6.022], [-2.007, 1.422, 6.022], [0.002, 4.244, 8.012], [-8.027, 4.244, 8.017], [-4.012, 4.245, 8.019], [-6.018, 2.839, 8.027], [-2.004, 2.834, 8.03], [-10.036, 2.835, 8.027], [-8.025, 5.689, 9.997], [-4.01, 5.683, 10.005], [0.001, 5.663, 10.012], [-2.005, 1.414, 10.037], [-10.033, 1.413, 10.029], [-6.017, 1.42, 10.032], [0.005, 4.173, 11.95], [-8.015, 4.267, 11.975], [-4.018, 4.253, 11.981], [-6.02, 2.892, 11.992], [-2.032, 2.843, 12.034], [-9.996, 2.856, 12.013], [0.018, 0.085, 13.96], [-7.947, 5.629, 14.179], [-4.093, 5.636, 14.168], [-2.059, 1.652, 14.172], [-9.963, 1.677, 14.149], [-6.02, 1.862, 14.231], [-7.819, 2.982, 15.836], [-4.322, 2.999, 15.913], [-1.465, 3.282, 16.132], [-10.711, 3.326, 16.04], [-6.058, 5.403, 16.807], [-9.001, 5.539, 16.996], [-3.124, 5.589, 17.006], [-0.033, 5.763, 16.938], [-0.034, 2.52, 18.714], [-3.075, 2.533, 18.696], [-6.049, 2.536, 18.579], [-9.034, 2.515, 18.605], [-1.554, 5.346, 19.584], [-4.573, 5.383, 19.706], [-7.516, 5.402, 19.668], [-10.536, 5.382, 19.602], [-1.558, 2.524, 21.409], [-4.51, 2.53, 21.452], [-7.495, 2.542, 21.344], [-10.532, 2.547, 21.318], [-3.02, 5.404, 22.407], [-6.048, 5.341, 22.425], [-9.092, 5.369, 22.342], [-0.054, 5.386, 22.27], [-2.964, 2.375, 24.31], [-6.006, 2.511, 24.11], [-9.049, 2.549, 24.014], [0.017, 2.652, 24.078]]}}, {"contact_face": "(10-10)", "contact_strains_percent": [4.2, -4.5], "area_angstrom2": 68.3, "formula": "Al21As45Cd39Ga21", "electron_barrier_eV": 1.23, "hole_barrier_eV": 0.51, "interface_energy_J_per_m2": 0.62, "k_mesh": [6, 2, 1], "largest_force_eV_per_angstrom": 0.066, "relaxation_settled": true, "thickest_mixed_layer_angstrom": 0.4, "contact_atoms": 39, "contact_atoms_over_3.6_angstrom_from_the_semiconductors": 25, "structure_from_the_learned_potential": {"lattice_angstrom": [[0.0, 5.667, 0.0], [-12.044, 0.0, 0.0], [0.659, -1.502, 42.436]], "species": ["Cd", "Cd", "Cd", "Cd", "Cd", "Cd", "Cd", "Cd", "Cd", "Cd", "As", "As", "As", "Ga", "Cd", "Ga", "Al", "Al", "Al", "As", "As", "As", "As", "As", "As", "Ga", "Ga", "Ga", "Al", "Al", "Al", "As", "As", "As", "Ga", "As", "Ga", "As", "Ga", "As", "Al", "Al", "Al", "As", "As", "As", "Ga", "As", "Ga", "As", "Ga", "As", "Al", "Al", "Al", "As", "As", "As", "Ga", "As", "Ga", "As", "Ga", "As", "Al", "Al", "Al", "As", "As", "As", "Ga", "As", "Ga", "As", "Ga", "As", "As", "As", "As", "Al", "Al", "Al", "Ga", "Ga", "Ga", "As", "As", "As", "As", "As", "As", "Al", "Al", "Al", "Ga", "Cd", "As", "As", "Cd", "As", "Cd", "Cd", "Cd", "Cd", "Cd", "Cd", "Cd", "Cd", "Cd", "Cd", "Cd", "Cd", "Cd", "Cd", "Cd", "Cd", "Cd", "Cd", "Cd", "Cd", "Cd", "Cd", "Cd", "Cd", "Cd", "Cd"], "cartesian_positions_angstrom": [[-9.296, 5.268, -18.041], [-2.892, 5.2, -18.172], [-3.664, 2.351, -18.336], [-10.181, 2.326, -18.011], [-6.049, 2.02, -16.66], [-12.112, 4.28, -16.674], [-1.07, 1.444, -16.77], [-6.672, 4.816, -16.395], [-3.604, 3.669, -15.698], [-9.227, 3.706, -15.558], [-9.904, 1.592, -14.168], [-2.25, 1.677, -14.268], [-6.008, 1.414, -14.071], [-4.023, 5.668, -14.013], [-12.074, 5.778, -14.218], [-8.033, 5.714, -13.965], [-10.028, 2.81, -12.051], [-1.993, 2.849, -12.095], [-6.015, 2.874, -12.048], [-12.03, 4.227, -12.109], [-3.996, 4.266, -12.0], [-8.035, 4.256, -11.994], [-1.992, 1.418, -10.083], [-10.048, 1.408, -10.039], [-6.016, 1.441, -10.044], [-12.046, 5.624, -10.079], [-4.01, 5.687, -10.004], [-8.023, 5.688, -10.002], [-1.996, 2.819, -8.053], [-10.047, 2.827, -8.037], [-6.019, 2.84, -8.028], [-0.002, 4.242, -8.034], [-4.006, 4.239, -8.019], [-8.032, 4.238, -8.018], [-8.029, 0.0, -6.022], [-10.037, 1.422, -6.022], [-4.015, 0.0, -6.022], [-6.022, 1.422, -6.022], [0.0, 0.0, -6.022], [-2.007, 1.422, -6.022], [-10.037, 2.833, -4.015], [-6.022, 2.833, -4.015], [-2.007, 2.833, -4.015], [-8.029, 4.245, -4.015], [-4.015, 4.245, -4.015], [0.0, 4.245, -4.015], [-8.029, 0.0, -2.007], [-10.037, 1.422, -2.007], [-4.015, 0.0, -2.007], [-6.022, 1.422, -2.007], [0.0, 0.0, -2.007], [-2.007, 1.422, -2.007], [-10.037, 2.833, 0.0], [-6.022, 2.833, 0.0], [-2.007, 2.833, 0.0], [-8.029, 4.245, 0.0], [-4.015, 4.245, 0.0], [0.0, 4.245, 0.0], [-8.029, 0.0, 2.007], [-10.037, 1.422, 2.007], [-4.015, 0.0, 2.007], [-6.022, 1.422, 2.007], [0.0, 0.0, 2.007], [-2.007, 1.422, 2.007], [-10.037, 2.833, 4.015], [-6.022, 2.833, 4.015], [-2.007, 2.833, 4.015], [-8.029, 4.245, 4.015], [-4.015, 4.245, 4.015], [0.0, 4.245, 4.015], [-8.029, 0.0, 6.022], [-10.037, 1.422, 6.022], [-4.015, 0.0, 6.022], [-6.022, 1.422, 6.022], [0.0, 0.0, 6.022], [-2.007, 1.422, 6.022], [-12.047, 4.24, 8.025], [-8.037, 4.24, 8.023], [-4.012, 4.241, 8.026], [-6.02, 2.842, 8.02], [-10.045, 2.827, 8.044], [-2.01, 2.822, 8.051], [-8.03, 5.694, 10.008], [-12.044, 5.649, 10.042], [-4.025, 5.652, 10.047], [-6.022, 1.431, 10.015], [-10.041, 1.432, 10.074], [-2.015, 1.394, 10.064], [-0.033, 4.183, 12.023], [-8.01, 4.299, 12.028], [-4.021, 4.268, 12.066], [-5.996, 2.848, 12.01], [-10.014, 2.888, 12.071], [-2.07, 2.831, 12.052], [-7.982, 5.83, 13.956], [-0.024, 5.794, 14.051], [-6.036, 1.594, 14.108], [-9.951, 1.628, 14.198], [-4.034, 5.561, 14.375], [-2.137, 1.856, 14.359], [-0.146, 3.221, 15.52], [-6.569, 3.75, 15.502], [-3.685, 3.259, 16.231], [-1.763, 5.526, 16.47], [-8.611, 5.274, 16.611], [-9.546, 2.408, 16.764], [-11.24, 4.686, 17.907], [-5.684, 4.955, 18.187], [-5.998, 2.091, 17.993], [-0.282, 1.752, 18.137], [-8.546, 0.969, 19.186], [-3.266, 1.118, 18.678], [-8.48, 3.796, 19.233], [-2.585, 3.931, 18.924], [-5.212, 0.523, 20.992], [-11.212, 0.435, 20.564], [-5.87, 3.337, 20.801], [-12.042, 3.302, 20.513], [-8.147, 5.26, 21.852], [-2.139, 5.401, 21.44], [-9.18, 2.412, 21.737], [-3.017, 2.551, 21.56], [-5.156, 4.407, 23.451], [-11.309, 4.455, 23.097], [-6.57, 1.712, 23.405], [-12.263, 1.656, 23.065]]}, "structure_relaxed_in_r2scan": {"lattice_angstrom": [[0.0, 5.667, 0.0], [-12.044, 0.0, 0.0], [0.706, -1.44, 42.732]], "species": ["Cd", "Cd", "Cd", "Cd", "Cd", "Cd", "Cd", "Cd", "Cd", "Cd", "As", "As", "As", "Ga", "Cd", "Ga", "Al", "Al", "Al", "As", "As", "As", "As", "As", "As", "Ga", "Ga", "Ga", "Al", "Al", "Al", "As", "As", "As", "Ga", "As", "Ga", "As", "Ga", "As", "Al", "Al", "Al", "As", "As", "As", "Ga", "As", "Ga", "As", "Ga", "As", "Al", "Al", "Al", "As", "As", "As", "Ga", "As", "Ga", "As", "Ga", "As", "Al", "Al", "Al", "As", "As", "As", "Ga", "As", "Ga", "As", "Ga", "As", "As", "As", "As", "Al", "Al", "Al", "Ga", "Ga", "Ga", "As", "As", "As", "As", "As", "As", "Al", "Al", "Al", "Ga", "Cd", "As", "As", "Cd", "As", "Cd", "Cd", "Cd", "Cd", "Cd", "Cd", "Cd", "Cd", "Cd", "Cd", "Cd", "Cd", "Cd", "Cd", "Cd", "Cd", "Cd", "Cd", "Cd", "Cd", "Cd", "Cd", "Cd", "Cd", "Cd", "Cd"], "cartesian_positions_angstrom": [[-9.584, 5.056, -18.268], [-3.248, 5.138, -18.148], [-3.541, 2.28, -18.371], [-9.563, 2.195, -18.302], [-5.992, 2.24, -16.526], [-12.222, 4.438, -16.726], [-1.069, 1.6, -16.642], [-7.056, 4.96, -16.455], [-3.348, 3.615, -15.666], [-9.492, 3.653, -15.645], [-9.921, 1.586, -14.111], [-2.198, 1.636, -14.133], [-5.963, 1.355, -14.062], [-3.962, 5.599, -14.074], [-12.047, 5.71, -14.184], [-8.047, 5.713, -13.991], [-10.02, 2.821, -12.018], [-1.986, 2.868, -12.018], [-5.985, 2.873, -12.064], [-12.018, 4.227, -12.034], [-3.988, 4.281, -11.983], [-8.019, 4.253, -12.017], [-1.991, 1.414, -10.04], [-10.028, 1.408, -10.021], [-6.014, 1.447, -10.053], [-12.034, 5.651, -10.047], [-4.012, 5.698, -9.997], [-8.01, 5.687, -10.019], [-1.995, 2.833, -8.034], [-10.033, 2.835, -8.027], [-6.016, 2.843, -8.028], [0.007, 4.248, -8.027], [-4.006, 4.247, -8.019], [-8.022, 4.249, -8.027], [-8.029, 0.0, -6.022], [-10.037, 1.422, -6.022], [-4.015, 0.0, -6.022], [-6.022, 1.422, -6.022], [0.0, 0.0, -6.022], [-2.007, 1.422, -6.022], [-10.037, 2.833, -4.015], [-6.022, 2.833, -4.015], [-2.007, 2.833, -4.015], [-8.029, 4.245, -4.015], [-4.015, 4.245, -4.015], [0.0, 4.245, -4.015], [-8.029, 0.0, -2.007], [-10.037, 1.422, -2.007], [-4.015, 0.0, -2.007], [-6.022, 1.422, -2.007], [0.0, 0.0, -2.007], [-2.007, 1.422, -2.007], [-10.037, 2.833, 0.0], [-6.022, 2.833, 0.0], [-2.007, 2.833, 0.0], [-8.029, 4.245, 0.0], [-4.015, 4.245, 0.0], [0.0, 4.245, 0.0], [-8.029, 0.0, 2.007], [-10.037, 1.422, 2.007], [-4.015, 0.0, 2.007], [-6.022, 1.422, 2.007], [0.0, 0.0, 2.007], [-2.007, 1.422, 2.007], [-10.037, 2.833, 4.015], [-6.022, 2.833, 4.015], [-2.007, 2.833, 4.015], [-8.029, 4.245, 4.015], [-4.015, 4.245, 4.015], [0.0, 4.245, 4.015], [-8.029, 0.0, 6.022], [-10.037, 1.422, 6.022], [-4.015, 0.0, 6.022], [-6.022, 1.422, 6.022], [0.0, 0.0, 6.022], [-2.007, 1.422, 6.022], [-12.043, 4.239, 8.014], [-8.031, 4.244, 8.02], [-4.01, 4.244, 8.019], [-6.016, 2.843, 8.014], [-10.038, 2.831, 8.033], [-2.007, 2.825, 8.042], [-8.024, 5.698, 9.992], [-12.037, 5.66, 10.008], [-4.018, 5.657, 10.021], [-6.014, 1.423, 10.004], [-10.034, 1.425, 10.054], [-2.008, 1.389, 10.048], [-0.026, 4.178, 11.956], [-8.003, 4.274, 11.988], [-4.012, 4.256, 12.015], [-5.99, 2.844, 11.993], [-10.013, 2.88, 12.041], [-2.054, 2.828, 12.034], [-7.98, 5.8, 13.897], [-0.046, 5.791, 13.98], [-6.053, 1.57, 14.072], [-9.948, 1.577, 14.139], [-4.029, 5.581, 14.299], [-2.104, 1.863, 14.34], [-0.157, 3.32, 15.474], [-6.589, 3.611, 15.614], [-3.688, 3.353, 16.08], [-1.817, 5.586, 16.403], [-8.598, 5.289, 16.533], [-9.584, 2.464, 16.646], [-11.359, 4.687, 17.959], [-5.661, 5.03, 18.159], [-5.666, 2.165, 18.26], [-0.205, 1.832, 18.16], [-8.914, 0.845, 19.058], [-3.029, 0.952, 18.864], [-8.262, 3.646, 19.095], [-2.629, 3.782, 18.921], [-5.531, 0.634, 21.067], [-11.492, 0.512, 20.74], [-5.773, 3.478, 21.065], [-12.031, 3.367, 20.676], [-8.706, 5.037, 21.745], [-2.556, 5.106, 21.669], [-8.791, 2.21, 21.696], [-2.76, 2.273, 21.722], [-5.409, 4.796, 23.757], [-11.587, 4.665, 23.428], [-6.043, 2.009, 23.702], [-11.94, 1.838, 23.376]]}}, {"contact_face": "(0001)", "contact_strains_percent": [4.2, -4.5], "area_angstrom2": 91.0, "formula": "Al28As61Cd55Ga31", "electron_barrier_eV": 1.12, "hole_barrier_eV": 0.62, "interface_energy_J_per_m2": 0.67, "rough_electron_barriers_at_the_semiconductors_upper_and_lower_faces_from_the_field_in_its_middle_eV": [1.07, 1.17], "k_mesh": [6, 2, 1], "largest_force_eV_per_angstrom": 0.06, "relaxation_settled": true, "thickest_mixed_layer_angstrom": 0.6, "contact_atoms": 55, "contact_atoms_over_3.6_angstrom_from_the_semiconductors": 38, "structure_from_the_learned_potential": {"lattice_angstrom": [[0.0, 5.667, 0.0], [-16.059, 0.0, 0.0], [-7.327, 1.198, 44.366]], "species": ["Cd", "Cd", "Cd", "Cd", "Cd", "Cd", "Cd", "Cd", "Cd", "Cd", "Cd", "Cd", "Cd", "Cd", "Cd", "Cd", "Cd", "As", "As", "Cd", "As", "As", "Ga", "Ga", "Ga", "Al", "Al", "Al", "Al", "As", "As", "As", "As", "As", "As", "As", "As", "Ga", "Ga", "Ga", "Ga", "Al", "Al", "Al", "Al", "As", "As", "As", "As", "Ga", "As", "Ga", "As", "Ga", "As", "Ga", "As", "Al", "Al", "Al", "Al", "As", "As", "As", "As", "Ga", "As", "Ga", "As", "Ga", "As", "Ga", "As", "Al", "Al", "Al", "Al", "As", "As", "As", "As", "Ga", "As", "Ga", "As", "Ga", "As", "Ga", "As", "Al", "Al", "Al", "Al", "As", "As", "As", "As", "Ga", "As", "Ga", "As", "Ga", "As", "Ga", "As", "As", "As", "As", "As", "Al", "Al", "Al", "Al", "Ga", "Ga", "Ga", "Ga", "As", "As", "As", "As", "As", "As", "Al", "As", "Al", "As", "Al", "Al", "Ga", "Ga", "Ga", "As", "Ga", "As", "As", "As", "Cd", "As", "Cd", "Cd", "Cd", "Cd", "Cd", "Cd", "Cd", "Cd", "Cd", "Cd", "Cd", "Cd", "Cd", "Cd", "Cd", "Cd", "Cd", "Cd", "Cd", "Cd", "Cd", "Cd", "Cd", "Cd", "Cd", "Cd", "Cd", "Cd", "Cd", "Cd", "Cd", "Cd", "Cd", "Cd", "Cd", "Cd"], "cartesian_positions_angstrom": [[-1.304, 4.063, -18.476], [-3.781, 2.433, -18.316], [-6.224, 4.066, -18.43], [-9.159, 2.349, -18.271], [-11.728, 4.033, -18.362], [-14.595, 2.56, -18.279], [-11.862, 1.187, -18.034], [-14.518, 5.418, -17.918], [-6.404, 1.163, -17.866], [-8.97, 5.291, -17.485], [-1.129, 1.189, -17.741], [-3.735, 5.41, -17.203], [-7.486, 3.209, -15.794], [-0.537, 3.532, -15.702], [-13.514, 3.698, -15.646], [-10.611, 3.7, -15.596], [-4.059, 3.205, -15.414], [-1.935, 1.57, -14.182], [-5.887, 1.575, -14.21], [-8.069, 5.64, -14.318], [-10.176, 1.532, -14.165], [-14.085, 1.486, -14.152], [-3.911, 5.683, -14.197], [0.01, 5.642, -14.126], [-12.116, 5.668, -14.041], [-1.992, 2.862, -12.058], [-6.003, 2.84, -12.073], [-10.056, 2.8, -12.049], [-14.061, 2.816, -12.046], [-3.998, 4.298, -12.088], [-8.032, 4.195, -12.098], [-16.046, 4.282, -12.036], [-12.057, 4.251, -12.01], [-2.001, 1.442, -10.048], [-6.018, 1.414, -10.067], [-10.033, 1.4, -10.038], [-14.05, 1.428, -10.024], [-8.026, 5.63, -10.088], [-4.004, 5.684, -10.04], [0.004, 5.68, -10.016], [-12.049, 5.666, -10.006], [-6.027, 2.824, -8.047], [-10.024, 2.825, -8.039], [-2.011, 2.838, -8.031], [-14.052, 2.838, -8.024], [-4.019, 4.242, -8.038], [-8.024, 4.245, -8.04], [-0.002, 4.242, -8.019], [-12.04, 4.23, -8.012], [-12.044, 0.0, -6.022], [-14.051, 1.422, -6.022], [-8.029, 0.0, -6.022], [-10.037, 1.422, -6.022], [-4.015, 0.0, -6.022], [-6.022, 1.422, -6.022], [0.0, 0.0, -6.022], [-2.007, 1.422, -6.022], [-14.051, 2.833, -4.015], [-10.037, 2.833, -4.015], [-6.022, 2.833, -4.015], [-2.007, 2.833, -4.015], [-12.044, 4.245, -4.015], [-8.029, 4.245, -4.015], [-4.015, 4.245, -4.015], [0.0, 4.245, -4.015], [-12.044, 0.0, -2.007], [-14.051, 1.422, -2.007], [-8.029, 0.0, -2.007], [-10.037, 1.422, -2.007], [-4.015, 0.0, -2.007], [-6.022, 1.422, -2.007], [0.0, 0.0, -2.007], [-2.007, 1.422, -2.007], [-14.051, 2.833, 0.0], [-10.037, 2.833, 0.0], [-6.022, 2.833, 0.0], [-2.007, 2.833, 0.0], [-12.044, 4.245, 0.0], [-8.029, 4.245, 0.0], [-4.015, 4.245, 0.0], [0.0, 4.245, 0.0], [-12.044, 0.0, 2.007], [-14.051, 1.422, 2.007], [-8.029, 0.0, 2.007], [-10.037, 1.422, 2.007], [-4.015, 0.0, 2.007], [-6.022, 1.422, 2.007], [0.0, 0.0, 2.007], [-2.007, 1.422, 2.007], [-14.051, 2.833, 4.015], [-10.037, 2.833, 4.015], [-6.022, 2.833, 4.015], [-2.007, 2.833, 4.015], [-12.044, 4.245, 4.015], [-8.029, 4.245, 4.015], [-4.015, 4.245, 4.015], [0.0, 4.245, 4.015], [-12.044, 0.0, 6.022], [-14.051, 1.422, 6.022], [-8.029, 0.0, 6.022], [-10.037, 1.422, 6.022], [-4.015, 0.0, 6.022], [-6.022, 1.422, 6.022], [0.0, 0.0, 6.022], [-2.007, 1.422, 6.022], [-8.036, 4.227, 8.005], [-4.009, 4.232, 8.022], [-12.059, 4.245, 8.04], [-16.059, 4.249, 8.05], [-6.022, 2.834, 8.023], [-10.059, 2.832, 8.029], [-1.996, 2.829, 8.037], [-14.058, 2.824, 8.042], [-8.044, 5.676, 9.976], [-4.01, 5.672, 10.005], [-12.058, 5.644, 10.073], [-16.06, 5.668, 10.074], [-6.019, 1.418, 10.028], [-10.054, 1.413, 10.032], [-2.012, 1.438, 10.068], [-14.058, 1.428, 10.067], [-8.05, 4.227, 11.945], [-4.034, 4.242, 12.047], [-6.064, 2.826, 12.038], [-12.04, 4.209, 12.092], [-10.034, 2.787, 12.062], [-0.008, 4.277, 12.118], [-1.984, 2.854, 12.091], [-14.07, 2.829, 12.092], [-4.01, 0.387, 13.649], [-8.005, 5.583, 13.971], [-12.033, 5.679, 14.069], [-9.972, 1.368, 14.079], [-0.021, 5.676, 14.167], [-14.056, 1.42, 14.089], [-6.093, 1.505, 14.141], [-2.016, 1.582, 14.21], [-7.154, 3.735, 15.638], [-11.985, 4.496, 16.248], [-10.017, 2.725, 16.331], [-13.975, 2.797, 16.323], [-0.23, 4.631, 16.63], [-2.704, 3.19, 16.492], [-5.239, 1.994, 17.127], [-2.738, 0.324, 17.488], [-7.934, 1.135, 17.822], [-5.379, 4.856, 17.781], [-0.252, 1.786, 17.713], [-13.818, 5.865, 17.833], [-10.694, 5.938, 18.097], [-8.255, 3.988, 18.346], [-12.39, 2.212, 19.724], [-15.088, 3.744, 19.636], [-1.543, 5.154, 20.437], [-4.205, 3.754, 20.403], [-4.239, 0.93, 20.325], [-1.597, 2.329, 20.412], [-12.543, 4.963, 20.569], [-6.928, 2.375, 20.522], [-9.936, 3.68, 20.713], [-6.878, 5.22, 20.762], [-15.027, 0.91, 20.723], [-9.656, 0.874, 20.788], [-4.948, 5.216, 23.404], [-4.975, 2.375, 23.3], [-7.631, 0.978, 23.475], [-10.436, 5.14, 23.438], [-7.678, 3.774, 23.326], [-10.398, 2.286, 23.431], [-13.067, 0.914, 23.086], [-15.739, 5.24, 23.74], [-13.086, 3.71, 23.353], [-15.713, 2.4, 23.267], [-2.297, 0.982, 23.344], [-2.304, 3.801, 23.234]]}, "structure_relaxed_in_r2scan": {"lattice_angstrom": [[0.0, 5.667, 0.0], [-16.059, 0.0, 0.0], [-7.122, 1.177, 44.761]], "species": ["Cd", "Cd", "Cd", "Cd", "Cd", "Cd", "Cd", "Cd", "Cd", "Cd", "Cd", "Cd", "Cd", "Cd", "Cd", "Cd", "Cd", "As", "As", "Cd", "As", "As", "Ga", "Ga", "Ga", "Al", "Al", "Al", "Al", "As", "As", "As", "As", "As", "As", "As", "As", "Ga", "Ga", "Ga", "Ga", "Al", "Al", "Al", "Al", "As", "As", "As", "As", "Ga", "As", "Ga", "As", "Ga", "As", "Ga", "As", "Al", "Al", "Al", "Al", "As", "As", "As", "As", "Ga", "As", "Ga", "As", "Ga", "As", "Ga", "As", "Al", "Al", "Al", "Al", "As", "As", "As", "As", "Ga", "As", "Ga", "As", "Ga", "As", "Ga", "As", "Al", "Al", "Al", "Al", "As", "As", "As", "As", "Ga", "As", "Ga", "As", "Ga", "As", "Ga", "As", "As", "As", "As", "As", "Al", "Al", "Al", "Al", "Ga", "Ga", "Ga", "Ga", "As", "As", "As", "As", "As", "As", "Al", "As", "Al", "As", "Al", "Al", "Ga", "Ga", "Ga", "As", "Ga", "As", "As", "As", "Cd", "As", "Cd", "Cd", "Cd", "Cd", "Cd", "Cd", "Cd", "Cd", "Cd", "Cd", "Cd", "Cd", "Cd", "Cd", "Cd", "Cd", "Cd", "Cd", "Cd", "Cd", "Cd", "Cd", "Cd", "Cd", "Cd", "Cd", "Cd", "Cd", "Cd", "Cd", "Cd", "Cd", "Cd", "Cd", "Cd", "Cd"], "cartesian_positions_angstrom": [[-1.291, 4.072, -18.503], [-3.797, 2.447, -18.342], [-6.296, 4.037, -18.494], [-9.044, 2.358, -18.328], [-11.661, 3.985, -18.411], [-14.534, 2.538, -18.274], [-11.73, 1.128, -18.205], [-14.493, 5.386, -18.077], [-6.341, 1.131, -17.752], [-8.936, 5.279, -17.414], [-1.138, 1.185, -17.612], [-3.752, 5.376, -17.209], [-7.573, 3.168, -15.679], [-0.485, 3.548, -15.711], [-13.506, 3.739, -15.657], [-10.623, 3.774, -15.552], [-4.046, 3.207, -15.353], [-1.954, 1.566, -14.188], [-5.901, 1.562, -14.194], [-8.106, 5.628, -14.251], [-10.194, 1.554, -14.154], [-14.101, 1.5, -14.141], [-3.916, 5.687, -14.169], [0.004, 5.646, -14.105], [-12.132, 5.699, -14.025], [-1.987, 2.853, -12.057], [-6.005, 2.836, -12.064], [-10.066, 2.801, -12.034], [-14.066, 2.816, -12.039], [-4.0, 4.293, -12.064], [-8.037, 4.186, -12.037], [-16.05, 4.288, -12.013], [-12.062, 4.26, -11.999], [-2.004, 1.439, -10.044], [-6.017, 1.412, -10.059], [-10.039, 1.397, -10.028], [-14.054, 1.43, -10.016], [-8.027, 5.643, -10.062], [-4.004, 5.685, -10.029], [0.002, 5.687, -10.008], [-12.054, 5.672, -10.003], [-6.025, 2.827, -8.042], [-10.027, 2.829, -8.033], [-2.009, 2.841, -8.028], [-14.053, 2.844, -8.019], [-4.017, 4.246, -8.034], [-8.024, 4.248, -8.031], [-0.003, 4.251, -8.019], [-12.04, 4.239, -8.015], [-12.044, 0.0, -6.022], [-14.051, 1.422, -6.022], [-8.029, 0.0, -6.022], [-10.037, 1.422, -6.022], [-4.015, 0.0, -6.022], [-6.022, 1.422, -6.022], [0.0, 0.0, -6.022], [-2.007, 1.422, -6.022], [-14.051, 2.833, -4.015], [-10.037, 2.833, -4.015], [-6.022, 2.833, -4.015], [-2.007, 2.833, -4.015], [-12.044, 4.245, -4.015], [-8.029, 4.245, -4.015], [-4.015, 4.245, -4.015], [0.0, 4.245, -4.015], [-12.044, 0.0, -2.007], [-14.051, 1.422, -2.007], [-8.029, 0.0, -2.007], [-10.037, 1.422, -2.007], [-4.015, 0.0, -2.007], [-6.022, 1.422, -2.007], [0.0, 0.0, -2.007], [-2.007, 1.422, -2.007], [-14.051, 2.833, 0.0], [-10.037, 2.833, 0.0], [-6.022, 2.833, 0.0], [-2.007, 2.833, 0.0], [-12.044, 4.245, 0.0], [-8.029, 4.245, 0.0], [-4.015, 4.245, 0.0], [0.0, 4.245, 0.0], [-12.044, 0.0, 2.007], [-14.051, 1.422, 2.007], [-8.029, 0.0, 2.007], [-10.037, 1.422, 2.007], [-4.015, 0.0, 2.007], [-6.022, 1.422, 2.007], [0.0, 0.0, 2.007], [-2.007, 1.422, 2.007], [-14.051, 2.833, 4.015], [-10.037, 2.833, 4.015], [-6.022, 2.833, 4.015], [-2.007, 2.833, 4.015], [-12.044, 4.245, 4.015], [-8.029, 4.245, 4.015], [-4.015, 4.245, 4.015], [0.0, 4.245, 4.015], [-12.044, 0.0, 6.022], [-14.051, 1.422, 6.022], [-8.029, 0.0, 6.022], [-10.037, 1.422, 6.022], [-4.015, 0.0, 6.022], [-6.022, 1.422, 6.022], [0.0, 0.0, 6.022], [-2.007, 1.422, 6.022], [-8.034, 4.236, 7.996], [-4.008, 4.241, 8.019], [-12.054, 4.25, 8.03], [-16.057, 4.255, 8.038], [-6.02, 2.841, 8.018], [-10.053, 2.838, 8.021], [-1.996, 2.836, 8.028], [-14.055, 2.832, 8.028], [-8.041, 5.685, 9.961], [-4.011, 5.687, 9.994], [-12.049, 5.653, 10.049], [-16.056, 5.678, 10.05], [-6.018, 1.423, 10.019], [-10.052, 1.415, 10.015], [-2.008, 1.437, 10.047], [-14.049, 1.426, 10.037], [-8.049, 4.244, 11.915], [-4.029, 4.248, 12.022], [-6.066, 2.844, 12.019], [-12.031, 4.226, 12.058], [-10.023, 2.8, 12.038], [-0.0, 4.281, 12.07], [-1.98, 2.862, 12.056], [-14.06, 2.843, 12.044], [-3.986, 0.41, 13.602], [-8.007, 5.545, 13.986], [-12.029, 5.707, 14.025], [-9.963, 1.369, 14.04], [-0.002, 5.621, 14.163], [-14.065, 1.408, 14.008], [-6.097, 1.484, 14.1], [-1.984, 1.576, 14.156], [-7.216, 3.636, 15.568], [-12.001, 4.454, 16.145], [-10.034, 2.725, 16.298], [-14.075, 2.863, 16.18], [-0.251, 4.645, 16.632], [-2.698, 3.152, 16.403], [-5.261, 1.917, 17.047], [-2.732, 0.296, 17.382], [-7.991, 1.128, 17.778], [-5.358, 4.764, 17.613], [-0.264, 1.789, 17.674], [-13.807, 5.878, 17.717], [-10.747, 5.974, 17.995], [-8.289, 4.01, 18.304], [-12.427, 2.178, 19.762], [-15.1, 3.769, 19.546], [-1.584, 5.19, 20.444], [-4.275, 3.765, 20.521], [-4.278, 0.946, 20.187], [-1.573, 2.372, 20.475], [-12.566, 4.949, 20.567], [-6.994, 2.362, 20.627], [-9.896, 3.699, 20.875], [-7.006, 5.22, 20.848], [-15.034, 0.913, 20.814], [-9.825, 0.876, 20.836], [-4.888, 5.182, 23.414], [-4.922, 2.35, 23.689], [-7.608, 0.949, 23.698], [-10.375, 5.181, 23.843], [-7.609, 3.771, 23.574], [-10.368, 2.324, 23.538], [-13.054, 0.916, 23.077], [-15.628, 5.222, 24.034], [-13.009, 3.723, 23.615], [-15.685, 2.371, 23.509], [-2.255, 0.94, 23.464], [-2.229, 3.776, 23.42]]}}, {"contact_face": "(0001)", "contact_strains_percent": [-2.3, -4.5], "area_angstrom2": 113.8, "formula": "Al35As76Cd99Ga40", "electron_barrier_eV": 1.08, "hole_barrier_eV": 0.66, "interface_energy_J_per_m2": 0.69, "k_mesh": [6, 2, 1], "largest_force_eV_per_angstrom": 0.055, "relaxation_settled": true, "thickest_mixed_layer_angstrom": 0.6, "contact_atoms": 99, "contact_atoms_over_3.6_angstrom_from_the_semiconductors": 78, "structure_from_the_learned_potential": {"lattice_angstrom": [[0.0, 5.667, 0.0], [-20.073, 0.0, 0.0], [2.972, 2.082, 50.333]], "species": ["Cd", "Cd", "Cd", "Cd", "Cd", "Cd", "Cd", "Cd", "Cd", "Cd", "Cd", "Cd", "Cd", "Cd", "Cd", "Cd", "Cd", "Cd", "Cd", "Cd", "Cd", "Cd", "Cd", "Cd", "Cd", "Cd", "Cd", "Cd", "Cd", "Cd", "Cd", "Cd", "Cd", "Cd", "As", "As", "As", "Ga", "Ga", "As", "As", "Ga", "Ga", "Ga", "Al", "Al", "As", "Al", "As", "Al", "Al", "As", "As", "As", "As", "As", "As", "As", "As", "Ga", "Ga", "Ga", "Ga", "Ga", "Al", "Al", "Al", "Al", "Al", "As", "As", "As", "As", "As", "Ga", "As", "Ga", "As", "Ga", "As", "Ga", "As", "Ga", "As", "Al", "Al", "Al", "Al", "Al", "As", "As", "As", "As", "As", "Ga", "As", "Ga", "As", "Ga", "As", "Ga", "As", "Ga", "As", "Al", "Al", "Al", "Al", "Al", "As", "As", "As", "As", "As", "Ga", "As", "Ga", "As", "Ga", "As", "Ga", "As", "Ga", "As", "Al", "Al", "Al", "Al", "Al", "As", "As", "As", "As", "As", "Ga", "As", "Ga", "As", "Ga", "As", "Ga", "As", "Ga", "As", "As", "As", "As", "As", "As", "Al", "Al", "Al", "Al", "Al", "Ga", "Ga", "Ga", "Ga", "Ga", "As", "As", "As", "As", "As", "As", "As", "As", "Al", "As", "Al", "As", "Al", "Al", "Al", "Ga", "Ga", "Ga", "Ga", "Ga", "As", "As", "As", "As", "As", "Cd", "As", "Cd", "Cd", "Cd", "Cd", "Cd", "Cd", "Cd", "Cd", "Cd", "Cd", "Cd", "Cd", "Cd", "Cd", "Cd", "Cd", "Cd", "Cd", "Cd", "Cd", "Cd", "Cd", "Cd", "Cd", "Cd", "Cd", "Cd", "Cd", "Cd", "Cd", "Cd", "Cd", "Cd", "Cd", "Cd", "Cd", "Cd", "Cd", "Cd", "Cd", "Cd", "Cd", "Cd", "Cd", "Cd", "Cd", "Cd", "Cd", "Cd", "Cd", "Cd", "Cd", "Cd", "Cd", "Cd", "Cd", "Cd", "Cd", "Cd", "Cd", "Cd", "Cd", "Cd", "Cd"], "cartesian_positions_angstrom": [[-1.536, 2.277, -20.94], [-16.755, 2.295, -21.087], [-4.044, 3.799, -21.05], [-6.58, 2.427, -20.569], [-19.198, 0.739, -20.647], [-14.226, 0.859, -20.694], [-9.195, 3.827, -20.497], [-6.654, 5.285, -21.136], [-11.721, 5.177, -20.401], [-16.654, 5.067, -20.186], [-11.78, 2.341, -21.183], [-4.121, 0.943, -20.331], [-9.2, 0.983, -20.612], [-1.57, 5.095, -19.875], [-19.095, 3.505, -19.669], [-14.135, 3.599, -19.694], [-2.928, 2.906, -18.237], [-8.23, 2.588, -18.015], [-5.602, 4.375, -18.276], [-15.669, 1.573, -17.968], [-0.448, 1.468, -17.711], [-18.083, 5.514, -17.598], [-10.698, 4.11, -17.655], [-13.174, 5.594, -17.601], [-8.131, 5.512, -17.076], [-3.057, 5.768, -17.168], [-5.575, 1.501, -17.401], [-10.652, 1.322, -16.866], [-18.06, 2.66, -16.573], [-13.203, 2.7, -16.594], [-0.51, 4.225, -16.485], [-15.642, 4.301, -16.493], [-6.836, 3.547, -15.461], [-3.478, 3.44, -15.413], [-18.053, 1.44, -14.206], [-9.936, 1.413, -14.171], [-13.987, 1.521, -14.195], [-0.034, 5.699, -14.234], [-16.016, 5.689, -14.204], [-2.052, 1.553, -14.106], [-6.006, 1.468, -13.998], [-7.952, 5.599, -14.015], [-3.976, 5.706, -14.001], [-11.995, 0.306, -13.617], [-18.086, 2.845, -12.173], [-14.092, 2.831, -12.108], [-16.066, 4.27, -12.16], [-9.979, 2.8, -12.089], [-0.017, 4.286, -12.154], [-2.005, 2.848, -12.025], [-5.986, 2.827, -11.947], [-12.031, 4.178, -12.027], [-8.0, 4.224, -11.978], [-4.01, 4.273, -11.973], [-18.06, 1.456, -10.115], [-14.056, 1.414, -10.084], [-10.042, 1.416, -10.051], [-1.982, 1.429, -10.028], [-6.018, 1.405, -9.974], [-16.078, 5.659, -10.099], [-20.049, 5.665, -10.094], [-12.049, 5.653, -10.012], [-8.033, 5.666, -9.989], [-3.99, 5.687, -9.975], [-18.062, 2.821, -8.058], [-14.072, 2.818, -8.05], [-10.046, 2.826, -8.033], [-1.978, 2.835, -8.025], [-6.017, 2.846, -8.003], [-16.062, 4.25, -8.06], [-20.056, 4.255, -8.054], [-12.058, 4.226, -8.022], [-8.039, 4.23, -8.009], [-3.996, 4.231, -8.005], [-16.059, 0.0, -6.022], [-18.066, 1.422, -6.022], [-12.044, 0.0, -6.022], [-14.051, 1.422, -6.022], [-8.029, 0.0, -6.022], [-10.037, 1.422, -6.022], [-4.015, 0.0, -6.022], [-6.022, 1.422, -6.022], [0.0, 0.0, -6.022], [-2.007, 1.422, -6.022], [-18.066, 2.833, -4.015], [-14.051, 2.833, -4.015], [-10.037, 2.833, -4.015], [-6.022, 2.833, -4.015], [-2.007, 2.833, -4.015], [-16.059, 4.245, -4.015], [-12.044, 4.245, -4.015], [-8.029, 4.245, -4.015], [-4.015, 4.245, -4.015], [0.0, 4.245, -4.015], [-16.059, 0.0, -2.007], [-18.066, 1.422, -2.007], [-12.044, 0.0, -2.007], [-14.051, 1.422, -2.007], [-8.029, 0.0, -2.007], [-10.037, 1.422, -2.007], [-4.015, 0.0, -2.007], [-6.022, 1.422, -2.007], [0.0, 0.0, -2.007], [-2.007, 1.422, -2.007], [-18.066, 2.833, 0.0], [-14.051, 2.833, 0.0], [-10.037, 2.833, 0.0], [-6.022, 2.833, 0.0], [-2.007, 2.833, 0.0], [-16.059, 4.245, 0.0], [-12.044, 4.245, 0.0], [-8.029, 4.245, 0.0], [-4.015, 4.245, 0.0], [0.0, 4.245, 0.0], [-16.059, 0.0, 2.007], [-18.066, 1.422, 2.007], [-12.044, 0.0, 2.007], [-14.051, 1.422, 2.007], [-8.029, 0.0, 2.007], [-10.037, 1.422, 2.007], [-4.015, 0.0, 2.007], [-6.022, 1.422, 2.007], [0.0, 0.0, 2.007], [-2.007, 1.422, 2.007], [-18.066, 2.833, 4.015], [-14.051, 2.833, 4.015], [-10.037, 2.833, 4.015], [-6.022, 2.833, 4.015], [-2.007, 2.833, 4.015], [-16.059, 4.245, 4.015], [-12.044, 4.245, 4.015], [-8.029, 4.245, 4.015], [-4.015, 4.245, 4.015], [0.0, 4.245, 4.015], [-16.059, 0.0, 6.022], [-18.066, 1.422, 6.022], [-12.044, 0.0, 6.022], [-14.051, 1.422, 6.022], [-8.029, 0.0, 6.022], [-10.037, 1.422, 6.022], [-4.015, 0.0, 6.022], [-6.022, 1.422, 6.022], [0.0, 0.0, 6.022], [-2.007, 1.422, 6.022], [-16.066, 4.227, 7.998], [-12.035, 4.237, 8.021], [-0.018, 4.238, 8.029], [-8.025, 4.252, 8.052], [-4.026, 4.245, 8.05], [-14.049, 2.84, 8.017], [-18.089, 2.832, 8.027], [-10.02, 2.833, 8.032], [-2.026, 2.822, 8.04], [-6.024, 2.823, 8.05], [-16.074, 5.682, 9.955], [-12.04, 5.686, 9.993], [-0.016, 5.645, 10.048], [-8.019, 5.668, 10.079], [-4.031, 5.652, 10.088], [-14.051, 1.427, 10.022], [-18.082, 1.412, 10.03], [-10.033, 1.437, 10.058], [-2.02, 1.411, 10.054], [-6.029, 1.438, 10.088], [-16.082, 4.244, 11.924], [-12.061, 4.251, 12.026], [-20.067, 4.191, 12.048], [-14.093, 2.851, 12.019], [-4.032, 4.228, 12.122], [-18.059, 2.795, 12.056], [-8.034, 4.287, 12.139], [-10.014, 2.871, 12.06], [-2.026, 2.807, 12.074], [-6.041, 2.827, 12.125], [-12.047, 0.372, 13.644], [-16.056, 5.632, 13.923], [-20.012, 5.666, 14.001], [-4.026, 5.642, 14.148], [-8.058, 5.716, 14.176], [-18.0, 1.416, 14.106], [-14.126, 1.513, 14.113], [-1.989, 1.354, 14.04], [-6.033, 1.446, 14.157], [-10.062, 1.6, 14.173], [-15.397, 3.758, 15.585], [-19.922, 4.451, 16.16], [-8.388, 4.652, 16.636], [-3.978, 4.605, 16.628], [-1.725, 2.676, 16.261], [-6.233, 2.761, 16.443], [-18.13, 2.473, 16.563], [-10.882, 3.253, 16.351], [-13.407, 1.953, 16.936], [-10.92, 6.07, 17.14], [-13.386, 4.755, 17.684], [-15.886, 0.804, 17.767], [-1.454, 5.842, 17.858], [-3.886, 1.744, 17.854], [-8.632, 1.919, 17.99], [-6.23, 5.81, 18.144], [-18.507, 5.54, 18.173], [-16.058, 3.595, 18.397], [-19.988, 2.207, 19.462], [-2.613, 3.767, 19.614], [-7.452, 3.756, 20.005], [-12.544, 1.058, 19.946], [-9.925, 5.248, 19.874], [-12.449, 3.848, 20.528], [-4.97, 5.15, 20.853], [-14.983, 2.318, 21.165], [-0.161, 4.898, 20.685], [-10.015, 2.413, 20.89], [-17.753, 0.814, 21.007], [-17.684, 3.588, 20.812], [-15.036, 5.202, 20.628], [-4.959, 2.326, 20.607], [-7.518, 0.943, 21.117], [-2.405, 0.978, 20.867], [-13.696, 4.428, 23.301], [-13.605, 1.543, 24.371], [-11.191, 3.115, 23.785], [-8.711, 4.449, 22.978], [-11.296, 0.322, 22.903], [-8.772, 1.561, 24.026], [-6.229, 2.949, 23.263], [-3.652, 4.397, 23.478], [-6.219, 0.087, 24.126], [-3.645, 1.59, 23.694], [-1.064, 2.951, 22.858], [-18.689, 4.482, 23.531], [-1.113, 0.168, 23.599], [-18.761, 1.66, 24.343], [-16.183, 3.095, 23.988], [-16.175, 0.314, 23.473], [-15.029, 5.045, 26.209], [-14.977, 2.157, 27.086], [-12.514, 3.567, 26.49], [-10.11, 5.113, 25.951], [-12.411, 0.673, 27.419], [-9.999, 2.231, 26.968], [-7.55, 3.542, 26.098], [-5.055, 4.839, 27.042], [-7.605, 0.66, 27.06], [-5.105, 2.036, 26.391], [-2.494, 3.465, 26.371], [-20.005, 4.982, 26.338], [-2.519, 0.623, 26.468], [-20.085, 2.159, 27.226], [-17.54, 3.51, 26.646], [-17.442, 0.662, 27.436]]}, "structure_relaxed_in_r2scan": {"lattice_angstrom": [[0.0, 5.667, 0.0], [-20.073, 0.0, 0.0], [2.822, 1.347, 51.114]], "species": ["Cd", "Cd", "Cd", "Cd", "Cd", "Cd", "Cd", "Cd", "Cd", "Cd", "Cd", "Cd", "Cd", "Cd", "Cd", "Cd", "Cd", "Cd", "Cd", "Cd", "Cd", "Cd", "Cd", "Cd", "Cd", "Cd", "Cd", "Cd", "Cd", "Cd", "Cd", "Cd", "Cd", "Cd", "As", "As", "As", "Ga", "Ga", "As", "As", "Ga", "Ga", "Ga", "Al", "Al", "As", "Al", "As", "Al", "Al", "As", "As", "As", "As", "As", "As", "As", "As", "Ga", "Ga", "Ga", "Ga", "Ga", "Al", "Al", "Al", "Al", "Al", "As", "As", "As", "As", "As", "Ga", "As", "Ga", "As", "Ga", "As", "Ga", "As", "Ga", "As", "Al", "Al", "Al", "Al", "Al", "As", "As", "As", "As", "As", "Ga", "As", "Ga", "As", "Ga", "As", "Ga", "As", "Ga", "As", "Al", "Al", "Al", "Al", "Al", "As", "As", "As", "As", "As", "Ga", "As", "Ga", "As", "Ga", "As", "Ga", "As", "Ga", "As", "Al", "Al", "Al", "Al", "Al", "As", "As", "As", "As", "As", "Ga", "As", "Ga", "As", "Ga", "As", "Ga", "As", "Ga", "As", "As", "As", "As", "As", "As", "Al", "Al", "Al", "Al", "Al", "Ga", "Ga", "Ga", "Ga", "Ga", "As", "As", "As", "As", "As", "As", "As", "As", "Al", "As", "Al", "As", "Al", "Al", "Al", "Ga", "Ga", "Ga", "Ga", "Ga", "As", "As", "As", "As", "As", "Cd", "As", "Cd", "Cd", "Cd", "Cd", "Cd", "Cd", "Cd", "Cd", "Cd", "Cd", "Cd", "Cd", "Cd", "Cd", "Cd", "Cd", "Cd", "Cd", "Cd", "Cd", "Cd", "Cd", "Cd", "Cd", "Cd", "Cd", "Cd", "Cd", "Cd", "Cd", "Cd", "Cd", "Cd", "Cd", "Cd", "Cd", "Cd", "Cd", "Cd", "Cd", "Cd", "Cd", "Cd", "Cd", "Cd", "Cd", "Cd", "Cd", "Cd", "Cd", "Cd", "Cd", "Cd", "Cd", "Cd", "Cd", "Cd", "Cd", "Cd", "Cd", "Cd", "Cd", "Cd", "Cd"], "cartesian_positions_angstrom": [[-1.621, 2.478, -21.263], [-16.708, 2.396, -21.196], [-4.175, 3.84, -20.757], [-6.669, 2.36, -20.628], [-19.231, 0.89, -20.905], [-14.214, 0.818, -20.871], [-9.245, 3.711, -20.834], [-6.728, 5.226, -21.266], [-11.741, 5.082, -20.486], [-16.707, 5.165, -20.442], [-11.753, 2.275, -21.146], [-4.178, 0.997, -21.303], [-9.22, 0.865, -20.253], [-1.69, 5.281, -20.231], [-19.216, 3.67, -19.963], [-14.226, 3.594, -19.795], [-2.846, 2.916, -18.218], [-8.219, 2.628, -18.0], [-5.541, 4.262, -18.111], [-15.66, 1.5, -17.955], [-0.372, 1.502, -17.9], [-18.09, 5.49, -17.744], [-10.674, 4.14, -17.51], [-13.161, 5.566, -17.618], [-8.099, 5.484, -17.029], [-2.957, 5.772, -17.337], [-5.546, 1.42, -17.442], [-10.635, 1.345, -16.84], [-18.053, 2.646, -16.583], [-13.232, 2.683, -16.618], [-0.461, 4.277, -16.509], [-15.661, 4.34, -16.57], [-6.773, 3.556, -15.38], [-3.292, 3.547, -15.343], [-18.069, 1.422, -14.202], [-9.948, 1.395, -14.145], [-14.005, 1.518, -14.192], [-0.039, 5.657, -14.214], [-16.028, 5.648, -14.224], [-2.052, 1.532, -14.079], [-6.024, 1.441, -13.977], [-7.97, 5.573, -13.999], [-3.984, 5.713, -13.946], [-12.018, 0.32, -13.568], [-18.086, 2.824, -12.166], [-14.1, 2.824, -12.101], [-16.073, 4.265, -12.14], [-9.985, 2.796, -12.079], [-0.012, 4.276, -12.113], [-2.005, 2.838, -12.008], [-5.985, 2.812, -11.941], [-12.038, 4.17, -12.006], [-8.004, 4.215, -11.952], [-4.015, 4.267, -11.927], [-18.061, 1.445, -10.101], [-14.063, 1.409, -10.078], [-10.044, 1.411, -10.044], [-1.983, 1.422, -10.009], [-6.022, 1.396, -9.964], [-16.079, 5.654, -10.094], [-20.05, 5.665, -10.079], [-12.051, 5.659, -10.009], [-8.038, 5.661, -9.981], [-3.993, 5.691, -9.954], [-18.061, 2.823, -8.054], [-14.072, 2.82, -8.051], [-10.046, 2.827, -8.031], [-1.976, 2.84, -8.018], [-6.02, 2.845, -8.002], [-16.064, 4.255, -8.054], [-20.052, 4.259, -8.045], [-12.057, 4.232, -8.02], [-8.04, 4.234, -8.0], [-3.999, 4.231, -7.995], [-16.059, 0.0, -6.022], [-18.066, 1.422, -6.022], [-12.044, 0.0, -6.022], [-14.051, 1.422, -6.022], [-8.029, 0.0, -6.022], [-10.037, 1.422, -6.022], [-4.015, 0.0, -6.022], [-6.022, 1.422, -6.022], [0.0, 0.0, -6.022], [-2.007, 1.422, -6.022], [-18.066, 2.833, -4.015], [-14.051, 2.833, -4.015], [-10.037, 2.833, -4.015], [-6.022, 2.833, -4.015], [-2.007, 2.833, -4.015], [-16.059, 4.245, -4.015], [-12.044, 4.245, -4.015], [-8.029, 4.245, -4.015], [-4.015, 4.245, -4.015], [0.0, 4.245, -4.015], [-16.059, 0.0, -2.007], [-18.066, 1.422, -2.007], [-12.044, 0.0, -2.007], [-14.051, 1.422, -2.007], [-8.029, 0.0, -2.007], [-10.037, 1.422, -2.007], [-4.015, 0.0, -2.007], [-6.022, 1.422, -2.007], [0.0, 0.0, -2.007], [-2.007, 1.422, -2.007], [-18.066, 2.833, 0.0], [-14.051, 2.833, 0.0], [-10.037, 2.833, 0.0], [-6.022, 2.833, 0.0], [-2.007, 2.833, 0.0], [-16.059, 4.245, 0.0], [-12.044, 4.245, 0.0], [-8.029, 4.245, 0.0], [-4.015, 4.245, 0.0], [0.0, 4.245, 0.0], [-16.059, 0.0, 2.007], [-18.066, 1.422, 2.007], [-12.044, 0.0, 2.007], [-14.051, 1.422, 2.007], [-8.029, 0.0, 2.007], [-10.037, 1.422, 2.007], [-4.015, 0.0, 2.007], [-6.022, 1.422, 2.007], [0.0, 0.0, 2.007], [-2.007, 1.422, 2.007], [-18.066, 2.833, 4.015], [-14.051, 2.833, 4.015], [-10.037, 2.833, 4.015], [-6.022, 2.833, 4.015], [-2.007, 2.833, 4.015], [-16.059, 4.245, 4.015], [-12.044, 4.245, 4.015], [-8.029, 4.245, 4.015], [-4.015, 4.245, 4.015], [0.0, 4.245, 4.015], [-16.059, 0.0, 6.022], [-18.066, 1.422, 6.022], [-12.044, 0.0, 6.022], [-14.051, 1.422, 6.022], [-8.029, 0.0, 6.022], [-10.037, 1.422, 6.022], [-4.015, 0.0, 6.022], [-6.022, 1.422, 6.022], [0.0, 0.0, 6.022], [-2.007, 1.422, 6.022], [-16.071, 4.23, 7.978], [-12.039, 4.245, 8.016], [-0.022, 4.24, 8.015], [-8.032, 4.255, 8.038], [-4.029, 4.25, 8.038], [-14.052, 2.848, 8.004], [-18.094, 2.836, 8.016], [-10.027, 2.838, 8.022], [-2.029, 2.829, 8.021], [-6.028, 2.832, 8.032], [-16.083, 5.694, 9.918], [-12.05, 5.702, 9.98], [-0.021, 5.646, 10.022], [-8.033, 5.675, 10.051], [-4.038, 5.658, 10.064], [-14.061, 1.428, 9.994], [-18.095, 1.408, 10.005], [-10.043, 1.44, 10.039], [-2.025, 1.403, 10.01], [-6.038, 1.425, 10.043], [-16.103, 4.256, 11.862], [-12.083, 4.255, 11.995], [-20.079, 4.195, 12.008], [-14.121, 2.86, 11.978], [-4.052, 4.222, 12.064], [-18.066, 2.803, 12.019], [-8.044, 4.286, 12.083], [-10.033, 2.883, 12.031], [-2.045, 2.816, 12.009], [-6.055, 2.818, 12.065], [-12.055, 0.401, 13.586], [-16.088, 5.592, 13.898], [-20.041, 5.691, 13.94], [-4.066, 5.571, 14.142], [-8.061, 5.681, 14.142], [-18.018, 1.416, 14.055], [-14.167, 1.496, 14.038], [-2.045, 1.309, 13.911], [-6.04, 1.428, 14.073], [-10.065, 1.595, 14.125], [-15.447, 3.623, 15.425], [-20.034, 4.426, 16.051], [-8.362, 4.67, 16.614], [-3.913, 4.685, 16.694], [-1.854, 2.679, 16.071], [-6.166, 2.813, 16.319], [-18.233, 2.499, 16.505], [-10.814, 3.219, 16.313], [-13.376, 1.973, 16.89], [-10.89, 6.03, 17.113], [-13.425, 4.791, 17.548], [-15.932, 0.92, 17.677], [-1.397, 5.938, 17.801], [-3.87, 1.803, 17.91], [-8.62, 1.925, 17.918], [-6.244, 5.923, 18.03], [-18.534, 5.552, 18.02], [-16.118, 3.764, 18.233], [-19.846, 2.21, 19.385], [-2.525, 3.797, 19.622], [-7.373, 3.801, 19.912], [-12.503, 1.062, 19.998], [-9.898, 5.318, 20.005], [-12.447, 3.885, 20.572], [-4.874, 5.301, 20.648], [-14.995, 2.357, 21.092], [-0.078, 4.89, 20.685], [-9.971, 2.467, 20.886], [-17.715, 0.872, 21.187], [-17.608, 3.654, 20.739], [-15.03, 5.224, 20.66], [-4.875, 2.479, 20.959], [-7.439, 1.001, 21.083], [-2.278, 1.071, 20.84], [-13.704, 4.384, 23.373], [-13.615, 1.547, 24.552], [-11.177, 3.105, 23.992], [-8.656, 4.404, 23.045], [-11.263, 0.269, 23.25], [-8.771, 1.504, 24.163], [-6.239, 2.889, 23.755], [-3.705, 4.393, 23.373], [-6.2, 0.047, 24.281], [-3.604, 1.568, 24.06], [-1.065, 2.957, 22.994], [-18.628, 4.469, 23.544], [-1.106, 0.154, 23.526], [-18.73, 1.677, 24.41], [-16.148, 3.128, 24.363], [-16.12, 0.331, 23.68], [-15.034, 5.01, 26.734], [-15.014, 2.127, 27.502], [-12.496, 3.446, 26.801], [-10.043, 4.967, 26.449], [-12.487, 0.547, 27.765], [-10.012, 2.085, 27.459], [-7.506, 3.44, 26.758], [-4.951, 4.798, 27.577], [-7.546, 0.566, 27.447], [-5.009, 1.993, 26.839], [-2.508, 3.549, 26.359], [-19.974, 5.093, 26.338], [-2.425, 0.672, 27.091], [-20.071, 2.258, 27.228], [-17.538, 3.534, 27.029], [-17.584, 0.642, 27.841]]}}], "notes_on_the_results": {"notes": ["in cells 1 and 2 the two interfaces together are rich in the semiconductor's anions, as the search could choose among a face's endings and add atoms; a real contact with fewer to draw on could have another barrier", "the search could add or remove atoms at the chemical potentials given, as if from a reservoir, and the interface energy includes what that gained; had the two crystals been their only source, with pure elements left over or the alloy's proportions shifted, the same cells would give 0.78 J/m², or less if those elements reacted in turn", "in cell 4 the thin contact has sheared, changed its structure or lost its order, as most atoms in its middle have left its crystal's sites, and the interface energy includes what that gained"]}, "run_times": ["structure search with the learned potential PET-MAD, 4 runs (126 to 250 atoms): 557 to 859 s each on 16 vCPUs (AMD EPYC).", "r²SCAN relaxation in our DFT code, 3 runs (126 to 175 atoms): 356 to 918 s each on 16 vCPUs (AMD EPYC, Intel Xeon).", "r²SCAN single point in our DFT code (129 atoms): 843 s on 16 vCPUs (Intel Xeon).", "r²SCAN single point in our DFT code (126 atoms): 205 s on 16 vCPUs (AMD EPYC).", "r²SCAN single point in our DFT code, 2 runs (175 to 250 atoms): 178 to 654 s each on 60 vCPUs (AMD EPYC).", "r²SCAN relaxation in our DFT code (250 atoms): 1,593 s on 60 vCPUs (AMD EPYC)."]}